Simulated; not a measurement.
{"formula": "AuHfN", "space_group": "R-3m", "property": "Mössbauer parameters", "of": {"nucleus": "197Au"}, "method": {"name": "r²SCAN", "program": "dft", "known_error": "Those of linear gold(I) were 11 to 38% too small, and those of square-planar gold(III) up to 1.9 mm/s off, most of all where the measured one is near zero."}, "notes": ["Spin–orbit coupling is left out, which can move the gradients at and beside Au and Hf. In our tests it moved some heavy elements' by next to nothing, and Bi's in Bi₂Se₃ by over half.", "The line was fitted to shifts from −1.47 to +2.45 mm/s, so one outside that range may be further off."], "caution": "The crystal's structure or ground state is in some doubt; see the notes after the results.", "structure": {"cell": {"a": 3.543, "c": 27.036}, "sites": [["Au", "6c", 0, 0, 0.129], ["Hf", "6c", 0, 0, 0.2846], ["N", "6c", 0, 0, 0.366]], "relaxed_in": "r²SCAN", "starting_structure": "a calculated one from the Alexandria database"}, "values": {"sites": {"Au": {"isomer_shift_mm_per_s": null, "quadrupole_splitting_mm_per_s": -1.11, "Vzz_1e21_V_per_m2": -10.4, "asymmetry": 0, "Vzz_axis": "along c"}}}, "ground_state": {"method": "r²SCAN", "program": "dft", "energy_above_hull_meV_per_atom": 57, "magnetic_order": "none"}, "notes_on_the_results": {"notes": ["The parameters are for atoms at rest. Velocities are for the γ ray of 77.3 keV. The splitting has the sign of eQVzz, for the ground level's tabulated quadrupole moment Q of +547 mb (Stone, IAEA, INDC(NDS)-0833, 2021).", "At Au the isomer shift comes out as +5.94 mm/s.", "By Löwdin's projections in the DFT code, Au's d orbitals hold 9.73 electrons, and dxy + dx²−y² − (dxz + dyz)/2 − dz² is +0.03, with z along the axis of Vzz. These counts move charge from anions to cations, so they compare only between sites with like neighbours, and to about 0.03 electron. A positive imbalance makes Vzz more positive, but uneven p orbitals, which aren't counted, often outweigh it.", "The isomer shift is against a source in Pt, from the density at the nucleus by a straight line that is fitted to the measured shifts of 12 sites. It misses those by nearly a fifth of their range, so the shift isn't given as a value.", "The remaining notes are on the crystal's structure and ground state.", "The ground state's bands, in r²SCAN, touch or overlap only slightly, and that functional can close a real gap."]}, "run_times": {"this_property": ["r²SCAN single point with electric field gradients (6 atoms, 4,563 k-points): 66 s on 4 vCPUs (Intel Xeon).", "r²SCAN single point with electric field gradients on a coarser k-mesh as a check (6 atoms, 2,700 k-points): 44 s on 4 vCPUs (Intel Xeon).", "r²SCAN single point (6 atoms, 432 k-points): 12 s on 4 vCPUs (Intel Xeon).", "Together these used 8.1 vCPU-minutes."]}}